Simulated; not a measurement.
{"property": "binding energies and charge levels of a defect pair", "host": "β-Ga₂O₃", "formula": "Ga2O3", "space_group": "C2/m", "defect": "Zr on a site of Ga next to an interstitial H", "symbol": "Zr_Ga–H_i", "method": "The defects' values and the gaps are calculated by DFT, and not measured. The main ones are the hybrid HSE06's, with PBE0's and r²SCAN's beside them where those were obtained. The program is the DFT code, a plane-wave PAW code, at 420 eV, with one mean-value k-point in each supercell. In every functional the cell is held at r²SCAN's lattice, and the host's sites and the distances between them are r²SCAN's. At each charge r²SCAN relaxed many starts in the small cell (sites, bonds made or broken, spins and random moves), and the best of those in the main cell. HSE06 then relaxed the best few at the charges that might be stable, with further starts where a carrier might settle on one atom. PBE0, whose gap is wider, relaxed HSE06's lowest states again. Charged cells have Kumagai and Oba's correction (Phys. Rev. B 89, 195205), by our own code, with the static permittivity. Band edges are the perfect crystal's in the same functional, a hybrid's from a coarse mesh plus r²SCAN's change to a fine one, and they aren't shifted to the measured gap. As a check of the size, r²SCAN's lowest structures were relaxed again in the large cell. There is no spin–orbit coupling, dispersion term or vibrational energy. Each run's spin is collinear and fixed. Open shells with no net spin were tried only on dangling bonds in a covalent crystal, or where some moments had turned over by themselves. Holes on separate anions were mostly tried only with parallel spins, so their net spin is undecided.", "known_error": "Against 60 measured levels of pairs, most of them in Si and none a deep one in an oxide, this method's HSE06 missed by 0.09 eV on average and by at most 0.42, so close levels or spins may be in the wrong order, and 14 of the 60 came out metastable or at or beyond a band's edge. Against 18 measured binding energies HSE06 missed by 0.21 eV on average and by at most 0.74, nearly always binding too strongly. Other functionals' values weren't checked against measurements. Levels in wide-gap oxides and nitrides are probably less sure, since they move with the share of exact exchange. The large cell moved about 95% of r²SCAN's levels and bindings by 0.09 eV or less, though it tends to move a layered host's further. Searching 61 defects again, with three times the random moves, found a lower state in HSE06 for 5 of them, by 0.2 to 0.5 eV, and at 7 of 183 stable charges.", "definitions": "The two parts are nearest neighbours of their kinds of site, and an interstitial lies beside its partner or on an atom beside it. A binding energy is the separate parts' energy less the pair's, so it's positive where they attract. At a fixed charge the parts share it in the cheapest way that their counted states allow, which may leave a hole (h⁺) or an electron (e⁻) to the crystal. At a given Fermi level each has its own stable charge, and electrons come and go at that level. A neutral defect is the lowest of its neutral state and its charged ones with their carriers given to the crystal, at the band's edge or self-trapped. Each charge has the lowest sites, shape and spin that were found for it, so a level may join states on unlike sites. Levels are thermodynamic. Stable charges, structures and unlabelled values are HSE06's. A level at or just beyond an edge is of a localised state, and may lie inside the real gap, above all where HSE06's is too narrow. Another functional's values are for the same charges, from its own valence band, and may lie outside its own gap. They're left out where no such state was obtained in it, or its lowest isn't counted. A state isn't counted if a carrier has over 30% of its weight spread on the far half of the atoms, so shallow, hydrogen-like levels are missing, and such a donor or acceptor shows as charged across the gap. Nor is one in which the host breaks down at an extreme charge, by joining its anions with more holes than the parts bring or by further atoms leaving their sites, though most that have a milder charge's shape do count, as do most pairs with v_O at +2. Such states weren't searched in full. A state's energy is its cell's less the perfect cell's, with its electrons exchanged at the valence band's top and no reservoir for its atoms. Its nearest atoms are in Å from its middle. An atom's moment is the spin in its share of the cell, which can be a neighbour's dangling bond's. A small v is a vacancy.", "band_gap_eV": {"HSE06": 4.18, "PBE0": 4.9, "r2SCAN": 3.03}, "binding_energies": {"at_fixed_charge": [{"reaction": "Zr_Ga(+1) + H_i(+1) → Zr_Ga–H_i(+2)", "binding_eV": {"HSE06": -0.42, "PBE0": -0.42, "r2SCAN": -0.43, "r2SCAN_in_the_large_cell": -0.42}}, {"reaction": "Zr_Ga(+1) + H_i(+1) + 2 e⁻ → Zr_Ga–H_i(0)", "binding_eV": {"HSE06": 0.34}}], "by_fermi_level_in_HSE06": [{"fermi_level": "the host's own trapped hole's", "reaction": "Zr_Ga(+1) + H_i(+1) → Zr_Ga–H_i(+2)", "binding_eV": {"HSE06": -0.42}}, {"fermi_level": "mid-gap", "reaction": "Zr_Ga(+1) + H_i(+1) → Zr_Ga–H_i(+2)", "binding_eV": {"HSE06": -0.42}}, {"fermi_level": "the conduction band's bottom", "reaction": "Zr_Ga(+1) + H_i(+1) + 2 e⁻ → Zr_Ga–H_i(0)", "binding_eV": {"HSE06": 0.34}}], "between_neutral_defects_in_HSE06": {"binding_eV": {"HSE06": 0.34}, "with_their_carriers_in_the_crystal": ["Zr_Ga(+1)", "H_i(+1)"]}}, "stable_charges_in_HSE06": [2, 0], "charge_transition_levels": [{"transition": "(+2/0)", "above_valence_band_eV": {"HSE06": 3.8, "PBE0": 4.19, "r2SCAN": 2.86, "r2SCAN_in_the_large_cell": 2.87}, "below_conduction_band_in_HSE06_eV": 0.38}], "parts_alone": {"Zr_Ga": {"stable_charges_in_HSE06": [1], "charge_transition_levels": []}, "H_i": {"stable_charges_in_HSE06": [1], "charge_transition_levels": [], "levels_at_or_just_beyond_an_edge_in_HSE06": [{"transition": "(+1/-1)", "above_valence_band_eV": {"HSE06": 4.4, "PBE0": 4.79, "r2SCAN": 3.47, "r2SCAN_in_the_large_cell": 3.46}, "below_conduction_band_in_HSE06_eV": -0.21, "below_conduction_band_in_PBE0_eV": 0.12}]}}, "states": [{"method": "HSE06", "charge": 2, "stable_for_fermi_levels_eV": [0.0, 3.8], "net_spin_μB": 0, "structure": "One H lies between the sites, with 1 O at 0.96 Å. One Zr lies on a 6-fold site of Ga, with 6 O at 2.01 to 2.15 Å. Those two atoms are 2.87 Å apart.", "energy_eV": {"HSE06": -428.016}, "of_which_Kumagai_Oba_correction_eV": 0.799, "nearest_atoms": ["H -0.94 0.00 1.08", "Zr 0.94 0.00 -1.08", "O -1.90 0.00 1.17", "O 2.91 0.01 -0.72", "O 0.49 -1.55 0.15", "O 0.49 1.56 0.15", "O 1.03 -1.56 -2.54", "O 1.03 1.56 -2.54", "O -1.08 0.00 -1.81", "Ga -2.53 0.00 -0.67", "Ga -2.30 -1.60 2.54", "Ga -2.30 1.61 2.55", "O -0.39 -1.48 3.12", "O -0.39 1.50 3.12", "Ga 1.03 -1.56 1.93", "Ga 1.03 1.57 1.93"], "next_state_found": {"method": "HSE06", "higher_by_eV": {"HSE06": 0.03}, "net_spin_μB": 0, "structure": "One Zr lies on a 6-fold site of Ga, with 6 O at 1.99 to 2.20 Å. One H lies between the sites, with 1 O at 1.02 Å. Those two atoms are 2.74 Å apart."}}, {"method": "HSE06", "charge": 0, "stable_for_fermi_levels_eV": [3.8, 4.18], "net_spin_μB": 0, "structure": "One H lies between the sites, with 2 Ga at 1.85 to 1.86 Å, 1 Zr at 2.03 Å and 3 O at 2.14 to 2.21 Å. One Zr lies on a 6-fold site of Ga, with 1 H at 2.03 Å and 6 O at 2.04 to 2.29 Å. Those two atoms are 2.03 Å apart.", "energy_eV": {"HSE06": -420.411}, "of_which_Kumagai_Oba_correction_eV": 0, "nearest_atoms": ["H 0.33 0.00 -0.96", "Zr -0.33 0.00 0.96", "Ga -0.52 -1.45 -1.73", "Ga -0.53 1.46 -1.73", "O -0.13 -1.82 0.07", "O -0.13 1.82 0.07", "O -2.39 0.00 0.83", "O 1.56 0.00 1.86", "O 2.53 0.00 -1.16", "O -1.66 0.00 -2.04", "O -0.56 1.54 2.64", "O -0.56 -1.54 2.64", "O 0.83 1.52 -3.01", "O 0.82 -1.52 -3.02"], "next_state_found": {"method": "HSE06", "higher_by_eV": {"HSE06": 0.33}, "net_spin_μB": 0, "structure": "One Zr lies on a 6-fold site of Ga, with 1 H at 1.86 Å and 6 O at 2.05 to 2.23 Å. One H lies between the sites, with 1 Ga at 1.70 Å, 1 Zr at 1.86 Å and 1 O at 2.05 Å. Those two atoms are 1.86 Å apart."}}], "search": {"charges_tried": [-2, -1, 0, 1, 2], "r2SCAN_relaxations_in_the_small_cell": 371, "r2SCAN_relaxations_in_the_main_cell": 27, "HSE06_relaxations": 8}, "host_crystal": {"lattice": "relaxed in r²SCAN", "primitive_cell_Å": ["0.0000 3.0389 0.0000", "-1.3883 0.0000 5.6397", "6.1273 -1.5195 0.0024"], "atoms_Å": ["Ga 0.7000 0.0000 1.6630", "Ga 4.0390 1.5195 3.9792", "Ga 3.9246 0.0000 1.0480", "Ga 0.8144 1.5195 4.5941", "O 1.1667 0.0000 3.4363", "O 3.5723 1.5195 2.2059", "O 2.0360 0.0000 0.3591", "O 2.7030 1.5195 5.2830", "O 5.0319 0.0000 4.2674", "O -0.2929 1.5195 1.3748"], "static_permittivity_in_r2SCAN_xx_yy_zz": [10.2, 10.4, 12.2], "supercells": {"small": {"atoms": 80, "nearest_image_Å": 9.5}, "main": {"atoms": 170, "nearest_image_Å": 12.6, "matrix": [[-2, -2, -1], [-4, 1, 0], [1, -1, -2]], "k_point": [0.23, -0.188, -0.083]}, "large": {"atoms": 340, "nearest_image_Å": 16.3}}}, "notes_on_the_results": {"notes_with_values_in_HSE06_unless_they_name_another_method": ["In HSE06 the host traps a hole by itself, 0.24 eV from the band's edge, so a further one that a defect holds no more than 0.05 eV deeper isn't counted."]}, "run_times": ["search of many r²SCAN relaxations, four at a time, in the small cell, 9 runs (80 to 81 atoms): 699 to 2,149 s each on 16 vCPUs (AMD EPYC).", "r²SCAN relaxation, in the main cell, 28 runs: 52 to 352 s each on 8 vCPUs (AMD EPYC).", "HSE06 band edges, in the primitive cell (10 atoms): 16 s on 32 vCPUs (AMD EPYC).", "r²SCAN band edges, in the primitive cell, 2 runs (10 atoms): 4 to 44 s each on 32 vCPUs (AMD EPYC).", "HSE06 relaxation, in the main cell, 9 runs: 7 to 26 s each on one H100.", "r²SCAN relaxation, in the large cell: 58 s on 32 vCPUs (AMD EPYC).", "r²SCAN relaxation, in the large cell, 2 runs: 6 s each on one H100.", "PBE0 relaxation, in the main cell, 3 runs: 7 s each on one H100.", "PBE0 band edges, in the primitive cell (10 atoms): 13 s on 32 vCPUs (AMD EPYC)."]}